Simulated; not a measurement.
{"material": "amorphous Hf₅₀Al₁₈Si₁₈Zr₁₄ oxynitride with 44% N", "family": "amorphous high-κ oxides", "design": {"base": "Hf", "second": "Al", "second_percent": 18, "third": "Zr", "third_percent": 14, "fourth": "Si", "fourth_percent": 18, "nitrogen": 44}, "nominal_atomic_percent": {"Al": 7.02, "Hf": 19.49, "N": 26.85, "O": 34.17, "Si": 7.02, "Zr": 5.46}, "method": "The learned potential PET-MAD-S 1.6 cooled 6 melts of about 100 atoms (starting temperature 4100 to 4500 K) at 89 to 98 K/ps, with its pressure corrected to DFT's, to 45% of their starting temperature, and then to 300 K in a few ps. r²SCAN+rVV10 then relaxed each glass's atoms and volume at 0 K. Springs kept the hot anions from pairing. So fast a quench leaves more disorder than a real glass has, and the composition may really crystallise or unmix. VASP then calculated the cells in r²SCAN+rVV10 at one k-point, without spin. A cell counts as relaxed if no force is over 0.15 eV/Å. A learned potential proposes how the ions follow a strain or a field, and directions in which it slides are pinned. That can leave one cell's modulus a fifth too high. The moduli are Voigt's averages, an upper bound. Neighbours are counted within 1.32 times the cation's usual distance to its three nearest anions, and their means are over the cations. The mean bond length averages each kind of bond's median. The formation energy is from the elements' crystals and molecules, whose runs had their own cutoff and k-meshes, with no correction. The electrons' responses are plain r²SCAN's. The spectrum is of independent electrons on a finer mesh, with the empty bands raised by HSE06's shift. Tauc's line is fitted where α is 30,000 to 200,000 per cm, and no gap is given where it ends well below the cells' lowest transitions. The index is at 633 nm, from ε∞ in a finite field, with that spectrum's dispersion.", "check_against_measurements": {"summary": "Against measurements on dense films and bulk glasses of oxides and oxynitrides, this method's mean error, and its root-mean-square error in a change, were: density 1% low and 5% (45 cases); Young's modulus 18% low and 21% (29 cases); index 1% high and 3% (34 cases); dielectric constant κ 3% low and 37% (76 cases); Tauc gap 13% low and 23% (31 cases, and 1 with no value). Over amorphous materials of all sorts, they were 1% high and 2% for 50 bond lengths, and 1% high and 13% for 53 coordination numbers. No formation energy or thermal conductivity was compared.", "properties": {"density": {"bar": "met", "least_change_taken_as_resolved": "12%"}, "Young's modulus": {"bar": "missed, with an error in a change of 21% (23% among films), against a bar of 11% and 64% for predicting no change", "least_change_taken_as_resolved": "26%"}, "refractive index": {"bar": "missed, with an error in a change of 4.1% among films, against a bar of 3.5% and 19% for predicting no change", "least_change_taken_as_resolved": "7%"}, "dielectric constant κ": {"bar": "missed, with an error in a change of 37% (45% among films), against a bar of 15% and 90% for predicting no change", "least_change_taken_as_resolved": "57%"}, "Tauc gap": {"bar": "missed, with an error in a change of 23%, against a bar of 9% and 39% for predicting no change", "least_change_taken_as_resolved": "26%"}, "mean bond length": {"bar": "missed, with an error in a change of 2.7% among films, against a bar of 2% and 22% for predicting no change", "least_change_taken_as_resolved": "4%"}, "mean coordination number": {"bar": "missed, with an error in a change of 13% (15% among films), against a bar of 10% and 69% for predicting no change", "least_change_taken_as_resolved": "17%"}}}, "density_g_per_cm3": {"mean": 7.279, "standard_error": 0.063, "cells": 6}, "youngs_modulus_gpa": {"mean": 156.114, "standard_error": 9.032, "cells": 6}, "refractive_index": {"mean": 2.277, "standard_error": 0.014, "cells": 4}, "static_dielectric_constant": {"mean": 20.61, "standard_error": 0.76, "cells": 4}, "tauc_gap_ev": {"mean": 3.601, "standard_error": 0.052, "cells": 4}, "mean_coordination": {"mean": 5.387, "standard_error": 0.062, "cells": 6}, "mean_bond_length_angstrom": {"mean": 2.042, "standard_error": 0.005, "cells": 6}, "formation_energy_ev_per_atom": {"mean": -2.578, "standard_error": 0.008, "cells": 6}, "reuss_lower_bound_on_youngs_modulus_gpa": 138.121, "neighbours": {"Al": {"N": {"number": 1.929, "median_distance_angstrom": 1.891}, "O": {"number": 2.571, "median_distance_angstrom": 1.808}}, "Hf": {"N": {"number": 2.78, "median_distance_angstrom": 2.149}, "O": {"number": 3.237, "median_distance_angstrom": 2.129}}, "N": {"Al": {"number": 0.5, "median_distance_angstrom": 1.891}, "Hf": {"number": 2.025, "median_distance_angstrom": 2.149}, "Si": {"number": 0.654, "median_distance_angstrom": 1.719}, "Zr": {"number": 0.593, "median_distance_angstrom": 2.22}}, "O": {"Al": {"number": 0.524, "median_distance_angstrom": 1.808}, "Hf": {"number": 1.854, "median_distance_angstrom": 2.129}, "Si": {"number": 0.306, "median_distance_angstrom": 1.66}, "Zr": {"number": 0.495, "median_distance_angstrom": 2.143}}, "Si": {"N": {"number": 2.524, "median_distance_angstrom": 1.719}, "O": {"number": 1.5, "median_distance_angstrom": 1.66}}, "Zr": {"N": {"number": 2.909, "median_distance_angstrom": 2.22}, "O": {"number": 3.091, "median_distance_angstrom": 2.143}}}, "spectrum": {"note": "Near and below the gap it includes the defect states that so fast a quench leaves.", "photon_energy_ev": [2.6, 3.1, 3.6, 4.1, 4.6, 5.1, 5.6, 6.1, 6.6], "epsilon_2": [0.0, 0.0, 0.024, 0.362, 1.206, 2.354, 3.526, 4.205, 4.942]}, "notes_on_the_results": {"remarks": ["HSE06's highest filled and lowest empty levels at Γ, which may be a defect's, lie 3.61, 3.84, 3.55, 3.76 eV apart in the cells. It puts the six levels on each side of the gap 0.87 eV further apart, on average, than r²SCAN does.", "Tauc's line is fitted to the cells' mean r²SCAN spectrum of independent electrons, raised by that much, where α is 30,000 to 200,000 cm⁻¹. α first reaches 10,000 cm⁻¹ at 3.90 eV and 100,000 cm⁻¹ at 4.60 eV.", "The cells' own indices are 2.279, 2.245, 2.268, 2.314, and those cells' mean density is 7.312 g/cm³."]}, "run_times": ["melt and quench on the learned potential PET-MAD-S 1.6 (with VASP's single points, to correct its pressure), 6 runs (100 to 103 atoms): 6,364 to 9,401 s each on 4 vCPUs (AMD EPYC).", "r²SCAN+rVV10 relaxation in VASP, 6 runs (100 to 103 atoms): 352 to 810 s each on 16 vCPUs (AMD EPYC, Intel Xeon).", "r²SCAN response to a field in VASP, 4 runs (100 atoms): 1,444 to 1,618 s each on 16 vCPUs (AMD EPYC).", "r²SCAN+rVV10 force constants in VASP, 4 runs (100 atoms): 564 to 887 s each on 16 vCPUs (AMD EPYC, Intel Xeon).", "r²SCAN+rVV10 elastic constants in VASP, 6 runs (100 to 103 atoms): 844 to 1,278 s each on 16 vCPUs (AMD EPYC, Intel Xeon).", "HSE06 levels in VASP, 4 runs (100 atoms): 201 to 296 s each on 16 vCPUs (AMD EPYC).", "r²SCAN optical spectrum in VASP, 4 runs (100 atoms): 630 to 941 s each on 16 vCPUs (AMD EPYC, Intel Xeon)."]}